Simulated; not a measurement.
{"formula": "Cs2KScAs2", "space_group": "Ibam", "property": "spin–orbit splittings at the band edges", "method": {"name": "r²SCAN with spin–orbit coupling", "program": "dft", "known_error": "In our tests on 11 semiconductors with no atom heavier than tellurium, r²SCAN's split-off energies were typically 5% under the measured ones (in Carrier and Wei, arXiv:cond-mat/0403409), while its gaps are usually too narrow, and its spin splittings have had only one test against measurement (Sakano et al., arXiv:1205.3005)."}, "notes": ["The bands, and so the gap, were made self-consistent with spin–orbit coupling, with no atom moved.", "The crystal has an inversion, which with time reversal keeps every level twofold, so no band's spins are split.", "The remaining notes are on the crystal's structure and ground state.", "The gap in r²SCAN+rVV10 is typically 20 to 30% too narrow, by our tests."], "structure": {"cell": {"a": 7.619, "b": 16.083, "c": 7.014}, "sites": [["Cs", "8j", 0.2665, 0.3176, 0], ["K", "4a", 0, 0, 0.25], ["Sc", "4b", 0.5, 0, 0.25], ["As", "8j", 0.1888, 0.5897, 0]], "relaxed_in": "r²SCAN+rVV10", "starting_structure": "a guess, made by putting other elements into another crystal's structure, and relaxing or resizing it with learned potentials"}, "values": {"r²SCAN_gap_without_the_coupling_eV": 1.5, "r²SCAN_gap_with_the_coupling_eV": 1.5, "valence_top_at": "Γ", "conduction_bottom_at": "Γ", "valence_spin_splitting_meV": 0, "valence_spin_splitting_coefficient_α_eV_Å": 0, "conduction_spin_splitting_meV": 0, "conduction_spin_splitting_coefficient_α_eV_Å": 0}, "ground_state": {"method": "r²SCAN+rVV10", "program": "dft", "energy_above_hull_meV_per_atom": 0, "magnetic_order": "none"}, "notes_on_the_results": {"notes": ["Without the coupling, neither edge is a threefold level that lies clear of the other bands, so no split-off energy is given."]}, "run_times": {"this_property": ["r²SCAN single point, 2 runs (12 atoms): 12 s (24 k-points) and 23 s (96 k-points) on 4 vCPUs (Intel Xeon).", "r²SCAN single point with band energies, 2 runs (12 atoms, 24 k-points): 15 s (bands at 4 k-points) and 25 s (bands at 30 k-points) on 4 vCPUs (Intel Xeon).", "r²SCAN+SOC single point with band energies (12 atoms, 24 k-points, with a search for the band edges over many further k-points): 29 s on 16 vCPUs (Intel Xeon).", "Together these used 13 vCPU-minutes."]}}